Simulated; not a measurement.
{"material": "amorphous SiO₂/largely crystalline HfO₂ with an oxide layer of 75% Al and 25% W", "family": "dipole layers between amorphous silica and largely crystalline hafnia", "design": {"dopant": "W", "codopant": "Al", "share": 75}, "added_cations_1e14_per_cm2": {"Al": 5.44, "W": 1.81}, "method": "Learned potentials made this structure. NEP89 quenched the two films, and PET-MAD relaxed them, and then, with every mass set to 25 u, melted the middle of the stack at 5000 K, held it at 3200 K for 4.5 ps, cooled it to 1400 K in 9 ps and then to 100 K, and relaxed it. r²SCAN at 500 eV (PAW, Γ point, dipole correction) then relaxed it for up to 12 steps, towards 0.12 eV/Å. Atoms tagged 0 stayed where the potentials put them, and those tagged 2 moved as one body. The undoped stacks' and crystalline oxides' values were calculated beforehand in the DFT code, with the same PAW files. A threshold shift is the vacuum step of a blank, which is the same stack with a layer of HfO₂, less this stack's.", "check_against_measurements": "This method missed its check: for six elements, differences between mean shifts were 0.32 V off, where 0.25 was allowed and predicting no change gives 0.44. That supports a large change's direction, and not its size. The other quantities are unchecked. Measured with Al alone, in other stacks: +40 mV for each 10¹⁴/cm² (Suarez-Segovia et al., IEEE Electron Device Letters), and +0.12 V for 0.56 nm of its oxide (Zheng et al., IEEE Transactions on Electron Devices, 2022). No measured shift was compared for W.", "limits": "There is no silicon channel, gate metal or fixed charge, and the layer was put at the interface by hand. The potentials have no explicit long-range electrostatics. PET-MAD's energies favour large dipoles more than r²SCAN's do, so it probably exaggerates differences between layers. The slab's free faces can set its gap. The melt's height is fixed by an assumed volume for each oxide, which the added thickness mostly repeats.", "note": "This is one small glass. Its step scatters from glass to glass by 0.6 to 1.2 V, depending on the layer, so only the mean of many is a prediction. A state's shares are as the DFT code divides it among the atoms, and another division would give other shares.", "zero_of_the_shifts": "The blank only adds HfO₂ to HfO₂, which should shift nothing, yet its vacuum step lies 0.26 ± 0.05 V from that of the stack with no layer, for an unknown cause. So the zero of these shifts is unsure by about that much, and those from the blank were mostly more negative than the measured ones.", "threshold_shift_of_all_cells_V": {"mean": 0.065, "standard_error": 0.077, "cells": 125, "mean_from_the_stack_with_no_layer": 0.329}, "r2SCAN": {"vacuum_step_hafnia_less_silica_eV": -2.177, "slab_gap_eV": 2.843, "highest_filled_state_shares": {"O": 0.95, "Si": 0.0, "Hf": 0.04, "Al": 0.0, "W": 0.0}, "lowest_empty_state_shares": {"O": 0.42, "Si": 0.0, "Hf": 0.01, "Al": 0.02, "W": 0.54}, "threshold_shift_V": -0.209, "largest_force_left_eV_per_angstrom": 0.109, "dopants": {"Al": {"effective_coordination_number": 4.23, "oxygen_bond_angstrom": 1.798, "share_of_its_oxygens_on_Si": 0.19, "share_of_its_oxygens_on_Hf": 0.52}, "W": {"effective_coordination_number": 4.58, "oxygen_bond_angstrom": 1.839, "share_of_its_oxygens_on_Si": 0.0, "share_of_its_oxygens_on_Hf": 0.5}}, "Si_O_Si_bridges": 45, "oxygens_on_one_Si": 6, "O_O_bonds": 0}, "structure_from_the_learned_potentials": {"cell_angstrom": [10.5, 10.5, 29.0], "elements": "O Si Si Si O O O Si O O O Si Si O Si O Si Si Si O Si O O Si O O O Si Si O O O O O Si O O Si O O Si O O O O Si O O Si O O O O Si O Si O O O Si Si O O Si O O O O O O O O Hf O O Hf O O O O Hf O O Hf Hf O Hf O O O Hf O Hf O O O O O Hf O Hf O O O Hf O O Hf O O Hf Hf O O Hf O O O O Hf Hf O O O O Hf O Hf O O Hf O O O Hf O O O Hf O Hf O O Hf Al O O O O O O O W Al Al O Al O O O O O W Al O O Al", "tags": "11100011111001000110111001011001110001011000001100101011000001110010000121212211121221122211111221212111221211112122221122111122221211222222112111111111111111111111111", "positions_angstrom": [[4.085, 2.676, 12.22], [3.967, 4.1, 11.476], [6.543, 7.147, 9.181], [1.159, 3.825, 5.994], [6.919, 7.622, 6.01], [6.469, 1.469, 6.231], [10.198, 4.098, 9.922], [9.251, 3.487, 11.119], [8.634, 9.073, 13.319], [8.206, 10.084, 10.95], [1.924, 0.273, 10.411], [8.874, 3.632, 6.319], [10.361, 4.846, 8.495], [9.095, 7.496, 11.281], [3.841, 4.795, 5.798], [1.033, 4.197, 7.581], [7.846, 0.888, 6.909], [8.404, 0.917, 9.987], [3.392, 10.094, 10.271], [4.77, 3.497, 5.399], [8.08, 6.249, 11.391], [10.0, 0.975, 9.968], [3.333, 3.603, 15.823], [8.081, 8.376, 6.894], [1.217, 0.791, 8.231], [8.598, 4.807, 11.836], [1.856, 8.238, 7.412], [2.834, 6.294, 13.186], [0.626, 10.496, 9.447], [8.982, 2.022, 6.613], [10.392, 9.069, 8.863], [5.267, 5.065, 11.514], [5.523, 7.566, 10.416], [6.925, 6.754, 12.439], [2.26, 1.358, 7.128], [3.602, 4.779, 7.397], [3.718, 9.927, 8.621], [1.724, 8.768, 12.316], [2.317, 4.683, 5.206], [8.104, 2.435, 10.532], [4.859, 1.258, 12.433], [7.567, 8.204, 8.453], [1.594, 2.268, 5.979], [10.159, 4.002, 5.368], [4.715, 6.122, 5.476], [6.066, 3.047, 6.282], [2.823, 4.902, 12.323], [2.98, 8.821, 11.243], [0.318, 7.854, 7.887], [0.245, 6.421, 8.661], [1.599, 7.185, 12.624], [8.157, 9.908, 6.352], [0.274, 9.326, 11.758], [4.162, 3.597, 8.339], [10.027, 2.792, 12.325], [5.435, 6.659, 11.807], [7.372, 3.883, 5.758], [3.384, 2.216, 7.94], [7.768, 0.681, 8.494], [3.17, 9.232, 7.245], [5.41, 7.195, 6.486], [3.784, 3.874, 9.878], [7.486, 6.032, 9.88], [9.154, 9.032, 11.796], [5.585, 6.609, 8.001], [2.811, 0.039, 6.352], [4.582, 0.411, 11.04], [9.612, 7.793, 6.766], [8.996, 4.578, 7.642], [4.389, 8.449, 6.554], [5.712, 3.369, 7.854], [4.267, 7.054, 12.841], [4.225, 10.47, 23.366], [2.046, 3.0, 17.944], [5.698, 10.471, 21.981], [0.363, 1.691, 18.781], [2.933, 8.727, 23.738], [8.218, 6.969, 21.787], [8.681, 3.044, 15.038], [7.251, 8.768, 20.197], [6.955, 2.027, 14.674], [8.221, 3.47, 21.788], [9.423, 1.706, 20.189], [4.225, 3.47, 23.369], [6.809, 5.223, 22.272], [9.679, 10.363, 18.546], [8.545, 9.233, 15.207], [5.692, 6.971, 21.979], [0.126, 1.72, 23.789], [0.126, 8.721, 23.791], [5.725, 1.77, 17.844], [6.64, 10.378, 18.239], [8.239, 3.321, 19.688], [6.862, 1.786, 20.108], [8.693, 7.05, 15.343], [2.972, 10.471, 21.78], [5.373, 8.719, 23.794], [0.002, 9.237, 16.066], [9.477, 3.47, 23.369], [4.322, 5.347, 19.963], [1.559, 5.224, 22.267], [9.641, 7.527, 18.793], [2.237, 0.843, 15.576], [1.711, 0.064, 18.196], [1.562, 1.722, 22.265], [0.441, 6.973, 21.976], [9.851, 3.596, 18.539], [6.812, 1.72, 22.274], [1.818, 1.746, 20.193], [0.047, 2.14, 16.726], [3.062, 10.398, 19.66], [8.014, 7.015, 19.666], [5.697, 3.471, 21.982], [1.714, 8.642, 20.045], [1.562, 8.723, 22.264], [0.446, 10.472, 21.975], [0.124, 5.222, 23.791], [5.371, 5.222, 23.795], [5.973, 5.534, 15.635], [3.327, 3.637, 19.648], [9.475, 6.971, 23.368], [8.223, 10.464, 21.788], [5.753, 2.873, 15.976], [1.906, 7.411, 17.619], [4.191, 8.741, 18.998], [8.063, 0.124, 19.688], [2.97, 3.473, 21.784], [9.48, 10.468, 23.368], [8.184, 5.223, 23.742], [8.186, 1.723, 23.743], [0.55, 8.793, 18.161], [2.93, 5.226, 23.738], [4.738, 0.342, 16.643], [6.767, 7.09, 18.017], [6.811, 8.721, 22.272], [2.966, 6.98, 21.782], [0.445, 3.473, 21.976], [2.934, 1.723, 23.737], [4.222, 6.972, 23.367], [5.374, 1.72, 23.794], [3.05, 6.743, 19.46], [3.838, 8.637, 15.951], [8.184, 8.72, 23.745], [5.427, 9.024, 17.377], [10.061, 2.464, 13.992], [1.992, 9.511, 13.774], [7.412, 5.146, 20.09], [7.484, 0.385, 15.481], [4.837, 3.591, 18.178], [10.121, 0.75, 14.275], [8.285, 4.996, 16.976], [4.259, 1.446, 19.303], [1.879, 2.621, 16.106], [0.866, 10.273, 14.887], [9.038, 3.292, 16.878], [4.383, 0.474, 13.767], [3.017, 7.05, 16.26], [6.762, 8.369, 15.951], [1.851, 5.173, 19.999], [7.705, 2.471, 17.805], [3.96, 5.993, 17.317], [6.392, 1.674, 12.811], [7.357, 6.414, 16.351], [4.75, 4.478, 16.628], [0.961, 3.344, 14.74], [2.698, 6.211, 14.78], [3.749, 10.28, 15.204]]}, "structure_after_r2SCAN": {"cell_angstrom": [10.5, 10.5, 29.0], "elements": "O Si Si Si O O O Si O O O Si Si O Si O Si Si Si O Si O O Si O O O Si Si O O O O O Si O O Si O O Si O O O O Si O O Si O O O O Si O Si O O O Si Si O O Si O O O O O O O O Hf O O Hf O O O O Hf O O Hf Hf O Hf O O O Hf O Hf O O O O O Hf O Hf O O O Hf O O Hf O O Hf Hf O O Hf O O O O Hf Hf O O O O Hf O Hf O O Hf O O O Hf O O O Hf O Hf O O Hf Al O O O O O O O W Al Al O Al O O O O O W Al O O Al", "tags": "11100011111001000110111001011001110001011000001100101011000001110010000121212211121221122211111221212111221211112122221122111122221211222222112111111111111111111111111", "positions_angstrom": [[4.134, 2.568, 12.182], [4.002, 3.997, 11.456], [6.56, 7.12, 9.169], [1.159, 3.825, 5.994], [6.919, 7.622, 6.01], [6.469, 1.469, 6.231], [10.223, 4.087, 9.903], [9.266, 3.446, 11.057], [8.583, 8.989, 13.163], [8.214, 10.032, 10.862], [1.93, 0.245, 10.424], [8.874, 3.632, 6.319], [10.361, 4.846, 8.495], [9.09, 7.413, 11.18], [3.841, 4.795, 5.798], [1.033, 4.197, 7.581], [7.846, 0.888, 6.909], [8.414, 0.903, 9.962], [3.376, 10.034, 10.228], [4.77, 3.497, 5.399], [8.078, 6.172, 11.352], [10.01, 0.966, 9.97], [3.456, 3.416, 15.542], [8.081, 8.376, 6.894], [1.217, 0.791, 8.231], [8.616, 4.742, 11.816], [1.856, 8.238, 7.412], [2.787, 6.168, 13.045], [0.634, 10.49, 9.444], [8.982, 2.022, 6.613], [10.392, 9.069, 8.863], [5.299, 4.961, 11.55], [5.548, 7.504, 10.42], [6.934, 6.667, 12.42], [2.26, 1.358, 7.128], [3.602, 4.779, 7.397], [3.718, 9.927, 8.621], [1.724, 8.629, 12.16], [2.317, 4.683, 5.206], [8.102, 2.427, 10.471], [4.928, 1.152, 12.313], [7.567, 8.204, 8.453], [1.594, 2.268, 5.979], [10.159, 4.002, 5.368], [4.715, 6.122, 5.476], [6.066, 3.047, 6.282], [2.801, 4.774, 12.217], [2.95, 8.69, 11.072], [0.318, 7.854, 7.887], [0.245, 6.421, 8.661], [1.56, 7.051, 12.455], [8.157, 9.908, 6.352], [0.273, 9.232, 11.666], [4.162, 3.597, 8.339], [10.08, 2.682, 12.182], [5.443, 6.569, 11.785], [7.372, 3.883, 5.758], [3.384, 2.216, 7.94], [7.768, 0.681, 8.494], [3.17, 9.232, 7.245], [5.41, 7.195, 6.486], [3.801, 3.844, 9.87], [7.472, 5.962, 9.846], [9.152, 8.954, 11.662], [5.585, 6.609, 8.001], [2.811, 0.039, 6.352], [4.597, 0.307, 10.957], [9.612, 7.793, 6.766], [8.996, 4.578, 7.642], [4.389, 8.449, 6.554], [5.712, 3.369, 7.854], [4.219, 6.959, 12.761], [4.322, 10.196, 23.054], [2.142, 2.797, 17.673], [5.794, 10.197, 21.669], [0.445, 1.442, 18.482], [3.029, 8.454, 23.426], [8.314, 6.696, 21.474], [8.776, 2.88, 14.815], [7.336, 8.496, 19.888], [7.058, 1.87, 14.429], [8.318, 3.196, 21.476], [9.516, 1.447, 19.88], [4.322, 3.197, 23.056], [6.906, 4.95, 21.96], [9.763, 10.117, 18.236], [8.62, 9.109, 15.031], [5.789, 6.698, 21.666], [0.223, 1.446, 23.477], [0.222, 8.448, 23.479], [5.823, 1.535, 17.568], [6.734, 10.136, 17.953], [8.333, 3.071, 19.39], [6.961, 1.518, 19.797], [8.788, 6.893, 15.022], [3.069, 10.198, 21.468], [5.47, 8.446, 23.482], [0.096, 9.032, 15.834], [9.574, 3.196, 23.057], [4.432, 5.086, 19.691], [1.656, 4.951, 21.955], [9.712, 7.28, 18.498], [2.328, 0.668, 15.348], [1.805, -0.184, 17.897], [1.659, 1.449, 21.953], [0.538, 6.7, 21.664], [9.952, 3.382, 18.281], [6.909, 1.447, 21.962], [1.903, 1.47, 19.889], [0.147, 1.945, 16.442], [3.155, 10.165, 19.355], [8.085, 6.745, 19.348], [5.794, 3.198, 21.669], [1.786, 8.416, 19.761], [1.658, 8.449, 21.952], [0.543, 10.199, 21.663], [0.221, 4.948, 23.479], [5.467, 4.948, 23.482], [6.089, 5.317, 15.336], [3.44, 3.382, 19.356], [9.572, 6.698, 23.056], [8.32, 10.191, 21.476], [5.837, 2.664, 15.719], [1.992, 7.163, 17.382], [4.286, 8.486, 18.75], [8.155, -0.144, 19.384], [3.067, 3.199, 21.472], [9.577, 10.195, 23.055], [8.28, 4.95, 23.43], [8.283, 1.449, 23.431], [0.642, 8.544, 17.906], [3.027, 4.953, 23.426], [4.784, 0.106, 16.443], [6.847, 6.846, 17.713], [6.908, 8.448, 21.959], [3.062, 6.707, 21.47], [0.542, 3.2, 21.664], [3.03, 1.45, 23.425], [4.319, 6.699, 23.054], [5.471, 1.447, 23.482], [3.171, 6.483, 19.18], [3.918, 8.413, 15.715], [8.28, 8.447, 23.432], [5.508, 8.781, 17.125], [10.156, 2.279, 13.814], [2.088, 9.352, 13.606], [7.487, 4.882, 19.795], [7.533, 0.249, 15.303], [4.939, 3.361, 17.9], [10.185, 0.559, 14.079], [8.435, 4.838, 16.695], [4.354, 1.22, 19.039], [1.996, 2.456, 15.838], [0.943, 10.108, 14.699], [9.149, 3.116, 16.619], [4.529, 0.333, 13.641], [3.101, 6.836, 16.045], [6.869, 8.183, 15.714], [1.957, 4.916, 19.682], [7.8, 2.281, 17.51], [4.084, 5.78, 17.061], [6.483, 1.542, 12.576], [7.48, 6.218, 16.032], [4.884, 4.264, 16.356], [1.063, 3.186, 14.494], [2.612, 6.024, 14.623], [3.812, 10.066, 14.989]]}, "run_times": ["melt and quench of 2 cells with the learned potential PET-MAD, 64 runs (167 atoms): 2,477 to 5,431 s each on 4 vCPUs (AMD EPYC, Intel Xeon).", "r²SCAN relaxation, 128 runs (167 atoms): 90 to 1,024 s each on 16 vCPUs (AMD EPYC, Intel Xeon).", "HSE06 single point, 4 runs (167 atoms): 403 to 511 s each on 16 vCPUs (AMD EPYC)."]}